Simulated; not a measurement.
{"reaction": "[Pd(H₂O)₄]²⁺ + C₆H₄N₃⁻ ⇌ [Pd(C₆H₄N₃)(H₂O)₃]⁺ + H₂O", "what": "Binding of C₆H₄N₃⁻, to give Pd(II) with 1 × benzotriazole, at a net charge of +1", "ligand": {"name": "benzotriazole", "as_a_neutral_molecule": "C₆H₅N₃", "SMILES_without_its_movable_protons,_and_with_its_donors_numbered": "c12ccccc1[n-:1][n:2][n:3]2"}, "about": "An equilibrium in water at 25 °C and infinite dilution, of the sort that decides what wet etches, cleans and polishes dissolve and keep in solution. A complex here has one central atom, and is given in its lowest form found, with whatever number of bound waters that has. Ions and ligands are crossed to fill series, so many of these species would really precipitate, polymerise or react further, or form too slowly to be seen, and none of that is considered.", "series": ["Binding of C₆H₄N₃⁻, to give M(II) with 1 × benzotriazole, at a net charge of +1", "Binding of L, with a charge of −1, to give Pd(II) with 1 × L, at a net charge of +1", "Binding of C₆H₄N₃⁻, to give Pd(II) with n × benzotriazole, at a net charge of +2 − n"], "method": {"solvent": "There are two models of the water, both inside a continuum. The fuller one gives each solute 12 explicit outer waters, beyond any that are bound to its centre. The other has no outer waters. The continuum has no hydrogen bonds, and hydrates small or highly charged ions too weakly, so without outer waters a reaction that neutralises charge is often too favourable by many powers of ten.", "structures": "The learned potential OrbMol-v2, with a cheap continuum and corrections from DFT, searched the number of bound waters, the donors, the protons' places, the shape and the conformation. The lowest forms were then relaxed in B3LYP-D4 by PySCF, in C-PCM water with SMD's radii, with def2-SVP on H to F, def2-TZVP on heavier atoms (less the main groups' f functions), and diffuse functions on N, chalcogens and halogens. They were ranked by their free energy in ωB97M-V, the main method, less 8 kJ/mol for each bound water, which is our estimate of its gain from outer waters. The lowest was given outer waters, as were any close second and any likely form with one or two more bound waters, which may last only among outer ones. The lowest of those was then taken, by that method and the potential's vibrations, or by DFT's own where those were in doubt. It's used in every method. The model with no outer waters uses the form from which that cluster was begun, which needn't be its own lowest. Except under its clusters, a species is described below as it is with no outer waters.", "outer_waters": "The learned potential searched about 250 arrangements of the outer waters on that form, and B3LYP-D4 relaxed the whole of the likeliest cluster in which the solute keeps its protons and ligands. Its vibrations are from one-sided differences of DFT's forces, less the potential's estimate of their anharmonic error. A solute X has the chemical potential of X(H₂O)₁₂, less that of (H₂O)₁₂ at a twelfth of the liquid's concentration. One minimum so stands for the liquid's many arrangements. Bound waters may come off as it relaxes, which leaves more than 12 outer ones, and those further ones are subtracted at water's own chemical potential. The solute's conformation isn't searched again among the waters, so it may keep an inner hydrogen bond that they would really open. A free ligand, or an ion with only water's ligands, usually has the mean of two or three independent searches. Any CCSD(T) value with outer waters is ωB97M-V's, plus what CCSD(T) changes in the reaction without them, in which each proton is for this counted as H₃O⁺ less H₂O. There is none if a species has another form among the waters.", "free_energies": "All methods share the terms for nuclear motion: a rigid rotor with B3LYP-D4's unscaled harmonic vibrations, from differences of its forces, with Grimme's free-rotor entropy for modes under about 100 cm⁻¹. Small imaginary wavenumbers, which waters' nearly free turns often give, count as real. The terms include the spin's multiplicity and the symmetry number, which for a complex and its clusters is that of its donors on the nearest ideal polyhedron, halved if it's chiral and its ligand isn't. A linear complex has the whole molecule's, if that is larger. Other forms, conformers and orbital degeneracy aren't counted. Solutes are at 1 mol/L, and water is the pure liquid.", "energies": "Final energies are single points by PySCF, in the def2-TZVPD basis with density fitting, in SMD's continuum of water at 25 °C, with SMD18's radii for Br and I and at least 2 Å for each metal. Elements past Kr have def2's scalar-relativistic core potentials, and there is no other relativity, no spin–orbit coupling and no counterpoise correction. The second continuum is C-PCM, with 1.2 times the van der Waals radii (1.32 Å for H, and at least 2.4 Å for metals) and no surface tensions. The values in a vacuum are on the same structures. There most ions with two or more negative charges don't bind their last electrons, which only the basis holds in. CCSD(T) is a composite estimate of its basis limit in a vacuum, with ωB97M-V's solvation energy added: Hartree–Fock in quadruple zeta, MP2's correlation extrapolated from triple and quadruple zeta (both by PySCF), and Psi4's DLPNO-CCSD(T) less its local MP2 in triple zeta, with its normal cut-offs, but for a tight one on pairs and looser ones on triples. The bases are jun-cc-pV(n+d)Z for H, B to F and Al to Cl, cc-pwCVnZ for the d block, and aug-cc-pwCVnZ less its highest diffuse shell for the heavier p block, with core potentials from Cu on. The d block's outer cores and the heavier p block's d shells are correlated, and other cores are frozen. On 14 small reactions of ours, the local approximation was 0.014 eV (0.6% of their mean size) from canonical CCSD(T) on average, and at most 0.04 eV (3%), and bound every complex a little too weakly.", "water": "With outer waters, a water molecule's chemical potential is the step from (H₂O)₁₂ to (H₂O)₁₃, by the means of about 16 searches of each. Without them, it's that of one molecule in the continuum, at 55.34 mol/L.", "properties": "Charges, spins and Wiberg's bond orders are of ωB97M-V's orbitals in SMD, in intrinsic atomic orbitals that are built on the free atoms' Hartree–Fock orbitals. The frontier levels are that calculation's too, where the lowest empty one is often a diffuse state, and the dipole is about the centre of mass.", "tests": "Of 464 species that were searched again with twice the starts, 13 came out over 14 kJ/mol lower with outer waters, which is 2.5 powers of ten in a constant, and 13 as much higher. The largest fall was 25 kJ/mol. Of 925 searches of outer waters on ions that had several, 1 ended over 25 kJ/mol above their middle one, or the lower of two. Such a stray is left out, but wouldn't be noticed in a complex with a ligand, which nearly always has only one. In 189 reactions with no outer waters, ωB97M-V/def2-QZVPPD was 2.9 kJ/mol from the main method on average (4.2% of their free energies' mean size). In 189 reactions with no outer waters, ωB97M-V by Psi4 was 0.9 kJ/mol from the main method on average (1.3% of their free energies' mean size).", "runs": "The runs below include those on rival forms, whose warnings needn't apply to the forms that are used."}, "doubts": ["Some of these results are doubtful; see the notes after them."], "results": [{"model": "with 12 outer waters", "equation": "[Pd(H₂O)₄]²⁺ + C₆H₄N₃⁻ ⇌ [Pd(C₆H₄N₃)(H₂O)₃]⁺ + H₂O", "known_error": "Against 553 binding constants that were measured, or follow from measured constants, ωB97M-V's values with 12 outer waters were 2.5 powers of ten off on average (50% of their mean size), with a mean error of +1.8. The other methods' average misses were: PBE0-D3(BJ) 3.3, r²SCAN-D4 2.9, CCSD(T) 2.5 (on 131). Between like-charged cases that differ only in the ion or the ligand, the 2741 changes were off by 67% of their measured mean size, and 92% of the 1754 of a power of ten or more had the right sign. Within one oxidation state, the 2708 changes were off by 67% of their measured mean size, and 92% of the 1736 of a power of ten or more had the right sign. The check of ωB97M-V, whose marks were 2 powers of ten, 50% and 85%, was missed. For the 270 with a ligand that we class, like this one, as binding by one donor, the mean error was +0.3, with a standard deviation of 1.9. For the 137 with this case's charges, the mean error was +1.3, with a standard deviation of 2.0. For the 11 with this ion, the mean error was +0.3, with a standard deviation of 1.9. Too few have this ligand to give an error for those.", "scatter": "Independent searches of one solute's outer waters scatter by about 6 kJ/mol, which here is a standard deviation of about 1.3 in the value.", "log₁₀ K of binding": {"ωB97M-V": 11.8, "PBE0-D3(BJ)": 13.0, "r²SCAN-D4": 12.9, "CCSD(T)": 13.9}, "agreement": "The 4 methods agree in sign, and span 2.1, or 18% of ωB97M-V's value. They share the structures and the model of the water, whose errors aren't in that spread."}, {"model": "with no outer waters", "equation": "[Pd(H₂O)₄]²⁺ + C₆H₄N₃⁻ ⇌ [Pd(C₆H₄N₃)(H₂O)₃]⁺ + H₂O", "known_error": "Against 553 binding constants that were measured, or follow from measured constants, ωB97M-V's values with no outer waters were 9.3 powers of ten off on average (185% of their mean size), with a mean error of +9.3. The other methods' average misses were: PBE0-D3(BJ) 10.0, r²SCAN-D4 10.1, LC-ωPBE-D3(BJ) 10.4, CCSD(T) 9.1 (on 188). Between like-charged cases that differ only in the ion or the ligand, the 2741 changes were off by 121% of their measured mean size, and 93% of the 1754 of a power of ten or more had the right sign. Within one oxidation state, the 2708 changes were off by 120% of their measured mean size, and 93% of the 1736 of a power of ten or more had the right sign. The check of ωB97M-V, whose marks were 2 powers of ten, 50% and 85%, was missed. For the 270 with a ligand that we class, like this one, as binding by one donor, the mean error was +6.9, with a standard deviation of 5.1. For the 137 with this case's charges, the mean error was +7.7, with a standard deviation of 4.2. For the 11 with this ion, the mean error was +6.0, with a standard deviation of 3.2. Too few have this ligand to give an error for those.", "log₁₀ K of binding": {"ωB97M-V": 20.3, "PBE0-D3(BJ)": 22.9, "r²SCAN-D4": 23.3, "LC-ωPBE-D3(BJ)": 22.3, "CCSD(T)": 22.4}, "agreement": "The 5 methods agree in sign, and span 3.0, or 15% of ωB97M-V's value. They share the structures and the model of the water, whose errors aren't in that spread.", "in_another_continuum": {"ωB97M-V in C-PCM": 25.5}}], "free_energy's_parts_kJ_per_mol": {"ωB97M-V energy in a vacuum": -1024.5, "ωB97M-V SMD solvation": 889.2, "B3LYP-D4 nuclear motion, with spin and symmetry": 19.4, "total with no outer waters": -115.9, "ωB97M-V change to the model with outer waters": 48.5, "total with 12 outer waters": -67.4}, "species": [{"species": "[Pd(H₂O)₄]²⁺", "spin": "singlet", "spins_tried": ["singlet"], "coordination_number": 4, "shape": "square planar", "bonds_to_the_centre": [{"donor": "H₂O", "B3LYP-D4_lengths_Å": [2.037, 2.037, 2.039, 2.039], "ωB97M-V_bond_orders": [0.34, 0.34, 0.33, 0.33]}], "ωB97M-V_charges_e": {"Pd": 1.11, "H₂O, on average": 0.22}, "most_positive_proton": {"on": "O", "ωB97M-V_charge_e": 0.457, "B3LYP-D4_bond_length_Å": 0.976}, "ωB97M-V_levels_eV": {"highest filled": -11.048, "lowest empty": -1.159}, "ωB97M-V_dipole_D": 3.67, "ωB97M-V_SMD_solvation_energy_kJ_per_mol": -980.7, "CCSD_T1_diagnostic": 0.0158, "B3LYP-D4_zero_point_energy_kJ_per_mol": 270.7, "B3LYP-D4_symmetric_stretch_of_the_bonds_to_the_centre_cm⁻¹": 446, "symmetry_number": 8, "searched": {"relaxations by the learned potential": 264, "constitutions ranked by DFT": 4, "forms that DFT began to relax": 5}, "its_clusters_with_outer_waters": [{"hydrogen_bonds_given_to_the_outer_waters": 8, "hydrogen_bonds_taken_from_them": 2, "ωB97M-V_charge_on_them_e": 0.71, "B3LYP-D4_bonds_to_the_centre_Å": {"H₂O": [2.032, 2.036, 2.036, 2.044]}, "ωB97M-V_chemical_potential_less_that_with_no_outer_waters_kJ_per_mol": -66.3}, {"hydrogen_bonds_given_to_the_outer_waters": 8, "hydrogen_bonds_taken_from_them": 2, "ωB97M-V_charge_on_them_e": 0.65, "B3LYP-D4_bonds_to_the_centre_Å": {"H₂O": [2.03, 2.038, 2.04, 2.048]}, "ωB97M-V_chemical_potential_less_that_with_no_outer_waters_kJ_per_mol": -47.0}, {"hydrogen_bonds_given_to_the_outer_waters": 8, "hydrogen_bonds_taken_from_them": 2, "ωB97M-V_charge_on_them_e": 0.74, "B3LYP-D4_bonds_to_the_centre_Å": {"H₂O": [2.034, 2.034, 2.035, 2.043]}, "ωB97M-V_chemical_potential_less_that_with_no_outer_waters_kJ_per_mol": -60.4}]}, {"species": "C₆H₄N₃⁻", "spin": "singlet", "ωB97M-V_most_negative_donor's_charge_e": -0.39, "ωB97M-V_levels_eV": {"highest filled": -8.042, "lowest empty": 1.337}, "ωB97M-V_dipole_D": 9.48, "ωB97M-V_SMD_solvation_energy_kJ_per_mol": -246.2, "CCSD_T1_diagnostic": 0.0124, "B3LYP-D4_zero_point_energy_kJ_per_mol": 244.1, "symmetry_number": 2, "searched": {"relaxations by the learned potential": 176, "constitutions ranked by DFT": 1, "forms that DFT began to relax": 2}, "its_clusters_with_outer_waters": [{"hydrogen_bonds_given_to_the_outer_waters": 0, "hydrogen_bonds_taken_from_them": 5, "ωB97M-V_charge_on_them_e": -0.36, "ωB97M-V_chemical_potential_less_that_with_no_outer_waters_kJ_per_mol": -1.6}, {"hydrogen_bonds_given_to_the_outer_waters": 0, "hydrogen_bonds_taken_from_them": 5, "ωB97M-V_charge_on_them_e": -0.35, "ωB97M-V_chemical_potential_less_that_with_no_outer_waters_kJ_per_mol": -9.4}, {"hydrogen_bonds_given_to_the_outer_waters": 0, "hydrogen_bonds_taken_from_them": 4, "ωB97M-V_charge_on_them_e": -0.36, "ωB97M-V_chemical_potential_less_that_with_no_outer_waters_kJ_per_mol": -2.5}]}, {"species": "[Pd(C₆H₄N₃)(H₂O)₃]⁺", "spin": "singlet", "spins_tried": ["singlet"], "coordination_number": 4, "shape": "square planar", "opposite_each_other": ["H₂O and H₂O", "H₂O and ring N (like atom 2) of C₆H₄N₃"], "bonds_to_the_centre": [{"donor": "ring N (like atom 2) of C₆H₄N₃", "B3LYP-D4_lengths_Å": [1.953], "ωB97M-V_bond_orders": [0.51]}, {"donor": "H₂O", "B3LYP-D4_lengths_Å": [2.056, 2.056, 2.088], "ωB97M-V_bond_orders": [0.32, 0.31, 0.24]}], "ωB97M-V_charges_e": {"Pd": 1.01, "C₆H₄N₃": -0.51, "H₂O, on average": 0.17}, "most_positive_proton": {"on": "O", "ωB97M-V_charge_e": 0.449, "B3LYP-D4_bond_length_Å": 0.974}, "ωB97M-V_levels_eV": {"highest filled": -8.774, "lowest empty": -0.512}, "ωB97M-V_dipole_D": 12.78, "ωB97M-V_SMD_solvation_energy_kJ_per_mol": -306.9, "CCSD_T1_diagnostic": 0.0153, "B3LYP-D4_zero_point_energy_kJ_per_mol": 455.2, "symmetry_number": 2, "searched": {"relaxations by the learned potential": 440, "constitutions ranked by DFT": 35, "forms that DFT began to relax": 9}, "other_forms": [{"form": "[Pd(C₆H₅N₃)(OH)(H₂O)₂]⁺", "spin": "singlet", "shape": "square planar", "donors": {"ring N (like atom 1) of C₆H₅N₃": 1, "H₂O": 2, "OH": 1}, "the_ligands'_movable_protons_are_on": {"ring N (like atom 1)": 1}, "free_energy_above_it_with_no_outer_waters_kJ_per_mol": {"ωB97M-V": -4.3, "PBE0-D3(BJ)": -3.5, "r²SCAN-D4": -6.3, "LC-ωPBE-D3(BJ)": -8.3}}], "B3LYP-D4_harmonic_wavenumbers_cm⁻¹": "53 63 85 132 138 159 178 197 231 253 266 284 346 353 406 416 449 458 490 567 580 584 642 690 718 737 751 772 793 820 881 894 919 926 986 1005 1024 1043 1130 1146 1266 1278 1297 1329 1350 1432 1474 1531 1574 1578 1596 1616 1673 3185 3194 3207 3210 3378 3388 3718 3737 3740 3788", "B3LYP-D4_atoms_Å": "Pd 0.000 0.000 0.000; C 3.634 -0.206 -1.685; C 5.027 -0.410 -1.793; C 5.592 -0.202 -3.039; C 4.813 0.201 -4.164; C 3.448 0.408 -4.074; C 2.856 0.198 -2.809; N 1.566 0.310 -2.389; N 1.605 -0.009 -1.113; N 2.786 -0.326 -0.627; H 5.623 -0.716 -0.932; H 6.667 -0.348 -3.173; H 5.316 0.349 -5.123; H 2.851 0.717 -4.934; O -1.718 -0.044 1.186; O 1.196 -0.570 1.573; O -1.045 0.573 -1.676; H -2.453 0.492 0.839; H -1.570 0.265 2.097; H 2.092 -0.671 1.160; H 0.956 -1.441 1.938; H -1.476 1.443 -1.582; H -0.340 0.676 -2.366", "forms_compared_with_outer_waters": {"about": "Each is from its own search, and as DFT left it. Their free energies are by ωB97M-V and the learned potential's vibrations, and are unsure by about 10 kJ/mol. ", "forms": [{"form": "[Pd(C₆H₄N₃)(H₂O)₃]⁺", "spin": "singlet", "shape": "square planar", "donors": {"ring N (like atom 2) of C₆H₄N₃": 1, "H₂O": 3}, "free_energy_kJ_per_mol": 0}, {"form": "[Pd(C₆H₅N₃)(OH)(H₂O)₂]⁺", "spin": "singlet", "shape": "square planar", "donors": {"ring N (like atom 1) of C₆H₅N₃": 1, "H₂O": 2, "OH": 1}, "the_ligands'_movable_protons_are_on": {"ring N (like atom 1)": 1}, "free_energy_kJ_per_mol": 0}]}, "its_clusters_with_outer_waters": [{"hydrogen_bonds_given_to_the_outer_waters": 4, "hydrogen_bonds_taken_from_them": 3, "ωB97M-V_charge_on_them_e": 0.32, "B3LYP-D4_bonds_to_the_centre_Å": {"ring N (like atom 2) of C₆H₄N₃": [1.97], "H₂O": [2.04, 2.05, 2.069]}, "ωB97M-V_chemical_potential_less_that_with_no_outer_waters_kJ_per_mol": -23.0}], "the_first_cluster's_B3LYP-D4_atoms_Å": "Pd 0.000 0.000 0.000; C 3.814 -0.522 -1.251; C 5.199 -0.793 -1.202; C 5.882 -0.761 -2.405; C 5.227 -0.467 -3.638; C 3.872 -0.197 -3.700; C 3.161 -0.227 -2.480; N 1.848 -0.014 -2.198; N 1.747 -0.170 -0.894; N 2.871 -0.471 -0.269; H 5.700 -1.017 -0.260; H 6.955 -0.965 -2.419; H 5.820 -0.456 -4.556; H 3.369 0.028 -4.642; O -1.851 0.164 0.910; O 0.831 -0.677 1.748; O -0.760 0.681 -1.767; H -2.469 0.821 0.479; H -1.784 0.481 1.868; H 1.724 -1.016 1.550; H 0.299 -1.432 2.201; H -0.974 1.677 -1.651; H -0.001 0.612 -2.392; O -3.512 2.098 0.116; H -3.731 2.423 1.031; H -4.356 1.895 -0.315; O -1.679 -1.088 4.950; H -1.226 -1.675 4.296; H -1.074 -1.031 5.705; O -3.753 2.862 2.695; H -3.079 2.237 3.057; H -4.578 2.645 3.154; O 0.814 1.935 2.842; H 1.665 2.162 3.294; H 0.945 1.019 2.523; O -2.637 -2.499 1.120; H -2.507 -1.535 0.979; H -3.513 -2.581 1.527; O -1.743 1.116 3.358; H -1.728 0.370 4.011; H -0.844 1.519 3.379; O 0.819 -4.826 3.214; H 0.459 -5.389 3.918; H 0.833 -5.395 2.429; O -0.565 -2.497 2.874; H -0.105 -3.367 2.980; H -1.338 -2.642 2.268; O -1.338 3.126 -1.237; H -2.168 2.927 -0.746; H -0.657 3.304 -0.541; O 0.666 3.529 0.598; H 1.493 3.364 0.121; H 0.710 2.938 1.390; O 4.261 0.383 2.131; H 4.464 -0.438 2.604; H 3.693 0.103 1.378; O 3.335 2.380 3.779; H 3.504 2.110 4.695; H 3.704 1.650 3.222"}], "notes_on_the_results": {"doubts": ["[Pd(H₂O)₄]²⁺: In a cluster with outer waters: It has an imaginary wavenumber of 133i cm⁻¹, which was counted as real, so it may not be a minimum."]}, "run_times": ["a search by a learned potential (OrbMol-v2, with a cheap continuum), with single points by B3LYP-D4 in C-PCM water in PySCF, 3 runs (3 to 13 atoms): 18 to 128 s each on 8 vCPUs (AMD EPYC).", "relaxation of the likeliest forms by B3LYP-D4 in C-PCM water, in PySCF, 3 runs (3 to 13 atoms): 17 to 424 s each on 4 vCPUs (AMD EPYC).", "a search by a learned potential (OrbMol-v2, with a cheap continuum), with single points and forces by B3LYP-D4 in C-PCM water in PySCF (13 atoms): 104 s on 8 vCPUs (AMD EPYC).", "vibrations by B3LYP-D4 in C-PCM water, in PySCF, 3 runs (3 to 13 atoms): 5 to 371 s each on 4 vCPUs (AMD EPYC).", "def2-TZVPD single points in PySCF, in four functionals in SMD water, and in ωB97M-V also in C-PCM and a vacuum, 9 runs (3 to 23 atoms): 11 to 1,585 s each on 4 vCPUs (AMD EPYC, Intel Xeon).", "a search of outer waters by a learned potential (OrbMol-v2, with a cheap continuum), 8 runs (49 to 59 atoms): 503 to 1,622 s each on 32 vCPUs (AMD EPYC, Intel Xeon).", "relaxation with outer waters by B3LYP-D4 in C-PCM water, in PySCF, 8 runs (49 to 59 atoms): 421 to 1,406 s each on 16 vCPUs (AMD EPYC, Intel Xeon).", "vibrations with outer waters by B3LYP-D4 in C-PCM water, in PySCF, 15 runs (49 to 59 atoms): 1,008 to 2,648 s each on 32 vCPUs (AMD EPYC, Intel Xeon).", "def2-TZVPD single points in PySCF, in three functionals in SMD water, 6 runs (49 atoms): 663 to 1,036 s each on 16 vCPUs (AMD EPYC, Intel Xeon).", "a search by a learned potential (OrbMol-v2, with a cheap continuum), with single points and forces by B3LYP-D4 in C-PCM water in PySCF, 2 runs (26 atoms): 383 to 566 s each on 16 vCPUs (AMD EPYC, Intel Xeon).", "relaxation of the likeliest forms by B3LYP-D4 in C-PCM water, in PySCF (23 atoms): 803 s on 8 vCPUs (AMD EPYC).", "vibrations by B3LYP-D4 in C-PCM water, in PySCF, 2 runs (23 atoms): 620 to 731 s each on 16 vCPUs (Intel Xeon).", "def2-TZVPD single points in PySCF, in three functionals in SMD water, 2 runs (59 atoms): 1,157 to 1,344 s each on 32 vCPUs (AMD EPYC)."]}